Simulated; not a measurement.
{"formula": "CsNaHgF6", "space_group": "P312", "property": "electric field gradients and quadrupole couplings", "method": {"name": "r²SCAN", "program": "dft", "known_error": "These runs use the DFT code's usual PAW data, as the ground state did."}, "notes": ["The gradients are for atoms at rest. Vzz is the tensor's principal value of largest size. A coupling is the size of eQVzz/h, for the isotope's tabulated quadrupole moment Q (Stone, IAEA, INDC(NDS)-0833, 2021).", "Spin–orbit coupling is left out, which can move the gradients at and beside Hg. In our tests it moved some heavy elements' by next to nothing, and Bi's in Bi₂Se₃ by over half.", "We haven't compared a gradient at Hg with measurement, so the known error doesn't cover it.", "The gradients are those of the magnetic state, whose order, uneven filling of the orbitals or slight distortion can give a site a gradient or an asymmetry that the structure's symmetry forbids. Where it makes a site's atoms differ, the largest is given. An NQR line leaves out the hyperfine field of that order, which would split it.", "The remaining notes are on the crystal's structure and ground state.", "The gap of a halide in r²SCAN is typically 25 to 35% too narrow, by our tests.", "r²SCAN can choose the wrong magnetic order, or give one to a crystal that really has none."], "caution": "The crystal's structure or ground state is in some doubt; see the notes after the results.", "values": {"sites": {"Cs": {"Vzz_1e21_V_per_m2": -7.14, "asymmetry": 0.0, "isotope": "133Cs", "quadrupole_coupling_size_MHz": 0.592, "highest_NQR_line_MHz": 0.127}, "Na": {"Vzz_1e21_V_per_m2": 0.57, "asymmetry": 0.0, "isotope": "23Na", "quadrupole_coupling_size_MHz": 1.42, "highest_NQR_line_MHz": 0.712}, "Hg": {"Vzz_1e21_V_per_m2": 1.69, "asymmetry": 0.0, "Vzz_axis": "along c", "isotope": "201Hg", "quadrupole_coupling_size_MHz": 15.8, "highest_NQR_line_MHz": 7.9}, "F": {"Vzz_1e21_V_per_m2": 20.5, "asymmetry": 0.06}}}, "structure": {"cell": {"a": 5.86, "c": 6.39}, "sites": [["Cs", "1a", 0, 0, 0], ["Na", "1d", "1/3", "2/3", 0.5], ["Hg", "1f", "2/3", "1/3", 0.5], ["F", "6l", 0.3864, 0.0285, 0.6832]], "relaxed_in": "r²SCAN", "starting_structure": "a calculated one from the Alexandria database"}, "ground_state": {"method": "r²SCAN", "program": "dft", "energy_above_hull_meV_per_atom": 24, "magnetic_order": "antiferromagnetic", "kind_of_order_is_decided_in_this_method": false}, "notes_on_the_results": {"notes": ["The remaining notes are on the crystal's structure and ground state.", "The magnetic order is undecided, since the lowest states are too close to rank with confidence.", "The gap depends on the order: in r²SCAN and on the same k-points, another state, with a net moment of 2.0 μB per formula unit, has a gap that is 0.08 eV narrower."]}, "run_times": {"this_property": ["r²SCAN single point with electric field gradients (18 atoms, 147 k-points, spin-polarised): 41 s on 4 vCPUs (Intel Xeon)."]}}